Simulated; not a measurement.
{"formula": "RaSrP6", "space_group": "Cm", "property": "refractive index and optical absorption", "method": {"name": "r²SCAN by independent particles, moved to HSE06's gap, without excitons, local fields, phonons or spin–orbit coupling", "program": "dft", "known_error": "In our tests on 54 crystals with direct gaps over 1.2 eV, it missed the refractive index measured below the gap by 3% on average, while Abbe numbers were about a quarter too high, and absorption near the edge was often only half the measured."}, "notes": ["Coordinates of k are in the reciprocal axes of the conventional cell.", "The remaining notes are on the crystal's structure and ground state.", "Nearly all the compounds of Ra from which the hull is built are copies of like elements' compounds, so a missing competing phase is likelier than usual."], "caution": "Some of these results are doubtful; see the notes after them.", "structure": {"cell": {"a": 9.65, "b": 7.433, "c": 5.941, "beta": 113.46}, "sites": [["Ra", "2a", 0, 0, 0], ["Sr", "2a", 0.323, 0, 0.6995], ["P", "2a", 0.6407, 0, 0.5357], ["P", "2a", 0.6811, 0, 0.1824], ["P", "4b", 0.0216, 0.2504, 0.5338], ["P", "4b", 0.304, 0.246, 0.1998]], "relaxed_in": "r²SCAN", "starting_structure": "a guess, made by putting other elements into another crystal's structure, with its cell estimated from like compounds, by learned potentials and a fit to DFT's volumes"}, "values": {"refractive_index_at_long_wavelengths": 3.11, "electronic_permittivity": 9.67, "refractive_index_at_589_nm": 3.53, "refractive_index_at_589_nm_by_polarisation": {"at 8° from c": 3.31, "along b": 3.6, "nearly perpendicular to the bc plane": 3.71}, "birefringence_at_long_wavelengths": 0.512, "birefringence_at_589_nm": 0.407, "abbe_number": null, "onset_of_direct_absorption_at_1_per_μm_eV": 1.18, "onset_above_band_gap_eV": 0.58, "onset_of_direct_absorption_at_10_per_μm_eV": 2.22, "direct_absorption_at_589_nm_per_μm": 8.3, "efficiency_of_an_ideal_solar_cell_0.5_μm_thick_by_direct_absorption_percent": 14.6}, "ground_state": {"method": "r²SCAN", "program": "dft", "energy_above_hull_meV_per_atom": 54, "magnetic_order": "none"}, "notes_on_the_results": {"notes": ["Every transition is moved up by 0.35 eV, which makes the least direct gap 0.65 eV, as in HSE06. The band gap in HSE06 is 0.60 eV, and without phonons nothing is absorbed between the two.", "The transition across r²SCAN's least direct gap, at the zone-boundary point k = (0, 0, 0.5), is weak: its Kane energy 2|p|²/m is 0.44 eV, as a mean over polarisations. The first transition at that point whose mean Kane energy is 1 eV or more lies 0.90 eV higher.", "Direct absorption that is under 1 per μm, but can still matter in a thick piece, begins at the least direct gap of 0.65 eV.", "Some polarisation reaches 1 per μm at 0.68 eV, and at 1.91 eV all of them do, a spread of 1.23 eV. The first polarisation lies along b and the last at 39° from a, 90° apart. In between, the strongest absorption falls back to 1.7 per μm, at 0.92 eV.", "Up to 8 eV, the mean ε₂, smoothed by 0.1 eV, has a peak of 11 at 4.7 eV.", "Light of 589 nm lies above the direct gap, so the index there is the real part of a complex one, which we haven't tested and which can change fast with the wavelength. The mean index rises by 0.2808 from 656 to 486 nm, for an Abbe number of 9.0, which doesn't count, since the crystal absorbs at or near those wavelengths.", "Sunlight (AM1.5G) offers 62.1 mA/cm² above the band gap of 0.60 eV, of which a film 500 nm thick on a mirror, with no reflection at its front, absorbs 48.3 by direct transitions. With only the radiative loss of a perfect absorber with that gap, a film's efficiency would be 14.6%. That is as uncertain as the absorption near the edge.", "The shift exceeds the gap that it corrects, so the strength of the absorption near the edge is uncertain.", "The onsets share the error of HSE06's gap. In our tests on 27 semiconductors to which it gave under 1 eV, HSE06 missed the measured gap by 0.2 eV on average.", "The remaining notes are on the crystal's structure and ground state.", "In r²SCAN, a gap as narrow as this crystal's is often half the real one, or less."]}, "run_times": {"this_property": ["HSE06 single point with band energies, 2 runs (8 atoms, 80 k-points): 35 s (bands at 5 k-points) and 49 s (bands at 4 k-points) on 16 vCPUs (Intel Xeon).", "r²SCAN single point with independent-particle optics, 2 runs (8 atoms, 175 k-points): 40 s (1 k-point for the optics, 21 empty bands) and 14 min (47 empty bands, k·p interpolation between the k-points) on 4 vCPUs (Intel Xeon).", "Together these used 83 vCPU-minutes."]}}